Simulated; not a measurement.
{"what": "The passage of one Na atom through monolayer 1H-MoTe₂ with two Te vacancies, one in each face and as close as they can be.", "series": ["Metals through monolayer 1H-MoTe₂ with two Te vacancies, one in each face and as close as they can be (the metal changes)", "Na through openings in monolayer 1H-MoTe₂ (the opening changes)", "Na through sheets with two chalcogen vacancies, one in each face and as close as they can be (the sheet changes)"], "method": "Plane-wave PAW DFT in our DFT code, with a smooth cutoff about 450 eV, Gaussian smearing of 0.01 eV, a dipole correction and a search for lower electronic states at each minimum and top. Structures, and every value that names no other method, are from r²SCAN+rVV10 on Γ alone, at its own lattice constant. The values of HSE06+rVV10, rev-vdW-DF2, RPBE are single points at those structures, and not their own minima or saddles. HSE06's rVV10 has our DFT code's own fitted damping. RPBE has no dispersion. Each value under energies includes the change that r²SCAN+rVV10 gave on a Γ-centred 3×3 k-mesh. The periodic cell is neutral, with one guest, and the sheet free-standing, with no substrate, metal film or field. Energies are static, with no zero-point or thermal terms, and with collinear spin and no spin–orbit coupling.", "search": "The learned potential PET-MAD-S 1.6 proposed the structures: it dropped the atom on up to ten spots of each face (or of one, where they're alike) and put it at 16 random places in the sheet, all within 2.6 Å of the defect's middle, and relaxed 14 ways through, of which 2 had their minima relaxed in DFT. The minima and tops given here were then relaxed in r²SCAN+rVV10, with every atom free and the cell fixed, the tops by a climbing elastic band. The atom was also dropped into the widest channel in r²SCAN+rVV10 itself. The path is the lowest over all those hops, which may be joined through copies by symmetry. Hops that looked far lower than the highest weren't climbed. No path was tried on which the atom stays behind in place of one of the sheet's, so a lower route may exist.", "lab_check": "The barriers are unchecked, as we found no measured one for a metal's passage through a known opening. Against related measurements, mostly on supported sheets or bulk crystals, r²SCAN+rVV10 missed two of our marks. Taking a top under the free atom's energy plus 0.3 eV as passable, it gave 4 of 5 reported outcomes (3 of them inferred with DFT's help), but not the only one that was blocked, Au at bilayer silica. For K on graphene it gave a binding 46% (0.46 eV) stronger, and a height just over 7% lower, than those on graphite, against marks of 25% and 7%. It met our marks on 6 bond lengths in graphene's holes (1.2% off on average; 4 are EXAFS fits of N-doped carbon powders) and on adatoms' sites and magnetism (5 of 6 right, but not Co's site).", "known_errors": "The search can miss a lower path or minimum. A second one, with other random starts and twice the effort, moved 5 of 58 random cases' barriers by over 0.1 eV: one down by 0.4 eV (53%), and four up by 8 to 14%. Another learned potential led DFT to a barrier over 0.1 eV lower in 2 of 27 (by 4 to 5%), and to such a deeper minimum in 1 of 28 (by 7% of its binding). Cells about twice as large moved 10 barriers by 0.05 eV on average (1.5% of their mean, but 45% of the smallest), and their binding energies by up to 7%, though the cases that depend most on the k-mesh weren't among them. In 4 cases VASP, on the same structures, differed by up to 0.02 eV in the barrier (at most 8%) and up to 0.13 eV in the binding energy (29% of that one).", "definitions": "A minimum counts if the guest has pulled none of the sheet's atoms from its place and lies within 3.4 Å of the defect's axis, or else only where no other was found. A landing is the lowest such one that an atom dropped from that side relaxed into, which can lie within the sheet, or at which the proposed paths stopped at over 2.3 Å from the middle on that side, if the way from there has the same top. A barrier is the path's top over that landing, so it leaves out the energy to get away again afterwards. The binding energy is the free atom's and the empty sheet's, less that of the deepest minimum that counts, which needn't lie on the path. A height is over the sheet's middle plane, as that lies about the atom. The solid metal is bcc Na.", "empty_sheet": {"cell": "Mo21Te40", "unstrained_lattice_constant_A": 3.54, "faces_are_alike": true, "widest_straight_channel_radius_to_the_nuclei_A": 1.87, "cell_moment_muB": {"r²SCAN+rVV10": 0.0, "HSE06+rVV10": 0.0, "rev-vdW-DF2": 0.0, "RPBE": 0.0}, "highest_filled_and_lowest_empty_level_from_the_upper_vacuum_eV": {"r²SCAN+rVV10": [-5.1, -4.03], "HSE06+rVV10": [-5.35, -3.89]}, "about": "This is the lowest form that was found from starts near the plain cut. One whose atoms have hopped to other sites could be lower.", "largest_move_as_the_opening_relaxed_A": 0.45}, "free_atom_moment_muB": {"r²SCAN+rVV10": 1.0, "HSE06+rVV10": 1.0, "rev-vdW-DF2": 1.0, "RPBE": 1.0}, "energies": {"barrier_from_above_eV": {"r²SCAN+rVV10": 1.73, "HSE06+rVV10": 1.29, "rev-vdW-DF2": 1.74, "RPBE": 1.84}, "binding_energy_eV": {"r²SCAN+rVV10": 2.09, "HSE06+rVV10": 2.24, "rev-vdW-DF2": 1.76, "RPBE": 1.53}, "top_over_the_free_atom_eV": {"r²SCAN+rVV10": -0.36, "HSE06+rVV10": -0.95, "rev-vdW-DF2": -0.02, "RPBE": 0.31}, "deepest_minimum_over_the_solid_metal_eV": {"r²SCAN+rVV10": -0.96}, "top_over_the_solid_metal_eV": {"r²SCAN+rVV10": 0.77}, "deepest_minimum_over_an_adatom_on_the_perfect_sheet_eV": {"r²SCAN+rVV10": -0.98, "HSE06+rVV10": -1.07, "rev-vdW-DF2": -0.93, "RPBE": -1.0}, "top_over_an_adatom_on_the_perfect_sheet_eV": {"r²SCAN+rVV10": 0.75, "HSE06+rVV10": 0.22, "rev-vdW-DF2": 0.81, "RPBE": 0.84}}, "rates": {"about": "log₁₀ of the passages a second of an atom at the upper landing, by Arrhenius's law with an assumed, and not calculated, attempt frequency of 10¹³ per second. It leaves out getting away on the far side, and the atom's leaving by easier ways.", "at_100_C": {"r²SCAN+rVV10": -10.4, "HSE06+rVV10": -4.4, "rev-vdW-DF2": -10.5, "RPBE": -11.9, "spread_in_decades": 7.4}, "at_400_C": {"r²SCAN+rVV10": 0.0, "HSE06+rVV10": 3.3, "rev-vdW-DF2": 0.0, "RPBE": -0.8, "spread_in_decades": 4.1}}, "landing_from_above": {"height_A": 2.87, "nearest_neighbours_A": {"Mo": [3.28, 3.32, 3.32]}, "guest_hirshfeld_moment_muB": 0.0, "guest_bader_charge_e": 0.87, "largest_move_of_a_sheet_atom_A": 0.16, "cell_moment_muB": {"r²SCAN+rVV10": 1.0, "HSE06+rVV10": 1.0, "rev-vdW-DF2": 1.0, "RPBE": 1.0}, "highest_filled_and_lowest_empty_level_from_the_upper_vacuum_eV": {"r²SCAN+rVV10": [-4.32, -3.71], "HSE06+rVV10": [-4.72, -3.61]}}, "top_of_the_path": {"height_A": -0.0, "nearest_neighbours_A": {"Mo": [2.75, 2.84, 2.9], "Te": [3.22, 3.22]}, "guest_hirshfeld_moment_muB": 0.01, "guest_bader_charge_e": 0.78, "sheet_bonds_opened": ["Mo–Mo from 2.76 to 5.44 Å", "Mo–Mo from 2.76 to 5.50 Å"], "sheet_bonds_made": ["Mo–Mo from 3.86 to 2.58 Å", "Mo–Mo from 3.86 to 2.58 Å", "Mo–Te from 4.87 to 2.84 Å", "Mo–Te from 4.87 to 2.84 Å"], "largest_move_of_a_sheet_atom_A": 2.23, "cell_moment_muB": {"r²SCAN+rVV10": 1.0, "HSE06+rVV10": 1.0, "rev-vdW-DF2": 1.0, "RPBE": 1.0}, "highest_filled_and_lowest_empty_level_from_the_upper_vacuum_eV": {"r²SCAN+rVV10": [-4.95, -4.47], "HSE06+rVV10": [-5.27, -4.52]}, "energy_of_bending_the_sheet_alone_eV": 1.74}, "path": {"about": "From above to below, in r²SCAN+rVV10, without the finer mesh. Energies count from the landing from above, and the images' include the smearing's entropy.", "steps": [{"minimum_eV": 0.0, "height_A": 2.87, "nearest_neighbours_A": {"Mo": [3.28, 3.32, 3.32]}}, {"hop": "climbed", "top_eV": 1.54, "images_height_A": [2.87, 2.72, 2.53, 2.44, 2.36], "images_eV": [0.0, 0.23, 0.93, 1.54, 0.96], "images_cell_moment_muB": [1.0, 1.0, 3.0, 1.0, 1.0]}, {"minimum_eV": 0.96, "height_A": 2.36, "nearest_neighbours_A": {"Te": [3.23, 3.29, 3.29, 3.31], "Mo": [3.23, 3.25]}}, {"hop": "climbed", "images_height_A": [2.36, 1.82, 1.22, 0.62, -0.0, -0.61, -1.22, -1.81, -2.36], "images_eV": [0.96, 1.06, 1.29, 1.49, 1.56, 1.49, 1.29, 1.06, 0.96], "images_cell_moment_muB": [1.0, 1.0, 1.0, 1.0, 1.0, 1.0, 1.0, 1.0, 1.0]}, {"minimum_eV": 0.96, "height_A": -2.36, "nearest_neighbours_A": {"Te": [3.23, 3.29, 3.29, 3.31], "Mo": [3.23, 3.25]}}, {"hop": "a copy of another by symmetry", "top_eV": 1.54, "images_height_A": [-2.36, -2.44, -2.53, -2.72, -2.87], "images_eV": [0.96, 1.54, 0.93, 0.23, 0.0], "images_cell_moment_muB": [1.0, 1.0, 3.0, 1.0, 1.0]}, {"minimum_eV": 0.0, "height_A": -2.87, "nearest_neighbours_A": {"Mo": [3.28, 3.32, 3.32]}}], "crosses_this_far_from_the_axis_A": 1.1, "higher_paths_tops_eV": [1.79]}, "structures": {"about": "Cartesian positions in Å, from r²SCAN+rVV10, of the guest and of 24 of the sheet's atoms about its way.", "cell": [[15.928, 3.065, 0.0], [-10.619, 12.261, 0.0], [0.0, 0.0, 18.0]], "empty": ["Mo -1.38 0.81 0.00", "Mo -3.51 4.02 0.00", "Te -1.70 2.90 1.77", "Te -1.70 2.90 -1.77", "Mo 3.48 -2.01 0.00", "Mo 1.39 0.79 0.00", "Te 3.36 0.02 1.77", "Te 3.36 0.02 -1.77", "Mo 0.00 4.02 0.00", "Te 1.70 2.88 1.77", "Te 1.70 2.88 -1.77", "Mo 5.24 1.03 0.00", "Mo 3.51 4.01 0.00", "Te 5.31 3.05 1.79", "Te 5.31 3.05 -1.79", "Mo -3.48 -2.01 0.00", "Te -1.66 -2.92 1.77", "Te -1.66 -2.92 -1.77", "Te -3.35 0.03 1.77", "Te -3.35 0.03 -1.77", "Mo 1.72 -5.05 0.00", "Mo -0.01 -1.60 0.00", "Te 1.65 -2.91 1.77", "Te 1.65 -2.91 -1.77"], "landing_from_above": ["Na 0.04 -0.03 2.87", "Mo -1.33 0.78 0.01", "Mo -3.49 4.01 0.00", "Te -1.67 2.91 1.77", "Te -1.67 2.90 -1.77", "Mo 3.50 -2.03 0.00", "Mo 1.39 0.95 0.00", "Te 3.36 0.03 1.75", "Te 3.35 0.03 -1.75", "Mo 0.02 4.07 0.00", "Te 1.73 2.97 1.78", "Te 1.73 2.97 -1.79", "Mo 5.24 1.05 0.00", "Mo 3.54 4.04 0.00", "Te 5.32 3.06 1.80", "Te 5.32 3.06 -1.80", "Mo -3.52 -2.05 0.00", "Te -1.73 -2.98 1.79", "Te -1.72 -2.98 -1.79", "Te -3.34 0.00 1.76", "Te -3.33 0.00 -1.76", "Mo 1.71 -5.06 0.00", "Mo -0.14 -1.68 0.00", "Te 1.64 -2.92 1.74", "Te 1.63 -2.92 -1.75"], "top_of_the_path": ["Na 0.99 0.44 0.00", "Mo -1.90 0.31 0.00", "Mo -3.46 3.88 0.00", "Te -1.61 2.65 1.69", "Te -1.61 2.65 -1.69", "Mo 3.65 -2.09 0.00", "Mo 3.28 1.96 0.00", "Te 3.62 -0.04 1.81", "Te 3.61 -0.04 -1.81", "Mo 0.08 4.06 0.00", "Te 1.85 3.27 1.87", "Te 1.85 3.27 -1.87", "Mo 5.57 0.78 0.00", "Mo 3.51 4.54 0.00", "Te 5.27 3.05 1.71", "Te 5.27 3.05 -1.71", "Mo -3.71 -2.15 0.00", "Te -1.98 -3.07 1.91", "Te -1.98 -3.07 -1.91", "Te -3.64 -0.16 1.90", "Te -3.64 -0.16 -1.90", "Mo 1.70 -4.92 0.00", "Mo -0.71 -1.83 0.00", "Te 1.49 -2.69 1.68", "Te 1.49 -2.69 -1.68"]}, "run_times": ["relaxation with r²SCAN+rVV10 in our DFT code (3 atoms): 9 s on 8 vCPUs (AMD EPYC).", "starting structures, relaxed by the learned potential PET-MAD-S 1.6 (61 atoms): 36 s on 4 vCPUs (AMD EPYC).", "r²SCAN+rVV10 relaxations in our DFT code, with searches for lower electronic states, 21 runs (61 to 62 atoms): 117 to 454 s each on 16 vCPUs (AMD EPYC, AMD EPYC 9755, Intel Xeon).", "a search for resting places and paths, by the learned potential PET-MAD-S 1.6 (62 atoms): 1,189 s on 8 vCPUs (AMD EPYC).", "r²SCAN+rVV10 climbing elastic band in our DFT code, with a search for lower electronic states at its top, 4 runs (62 atoms): 1,407 to 9,216 s each on 16 vCPUs (AMD EPYC, Intel Xeon).", "single points in our DFT code, with searches for lower electronic states, by r²SCAN+rVV10, rev-vdW-DF2, RPBE, 4 runs (1 to 62 atoms): 30 to 1,787 s each on 16 vCPUs (AMD EPYC, Intel Xeon).", "HSE06+rVV10 single point in our DFT code, started from r²SCAN+rVV10's, with searches for lower electronic states, 2 runs (62 atoms): 53 to 103 s each on one H100.", "single points in our DFT code, with searches for lower electronic states, by r²SCAN+rVV10 (61 atoms): 683 s on 16 vCPUs (Intel Xeon).", "HSE06+rVV10 single point in our DFT code, started from r²SCAN+rVV10's, with searches for lower electronic states, 2 runs (1 to 61 atoms): 17 to 58 s each on one H200.", "r²SCAN+rVV10 relaxation of the solid metal in our DFT code (1 atoms): 9 s on 8 vCPUs (AMD EPYC)."]}